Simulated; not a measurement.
{"defect": "a dangling bond on Si, backed by two Si and one O", "passivant": "CH₃", "place": "0.8 Å into the Si₀.₇₅Ge₀.₂₅ from interface 2, strained Si₀.₇₅Ge₀.₂₅(001) under SiO₂", "stack": "SiO₂ on strained Si₀.₇₅Ge₀.₂₅(001)", "series": ["one dangling bond's passivants (at H111, a dangling bond on Si, backed by two Si and one O) in a stack of SiO₂ on strained Si₀.₇₅Ge₀.₂₅(001), by the passivant", "CH₃ on the dangling bonds in a stack of SiO₂ on strained Si₀.₇₅Ge₀.₂₅(001)"], "model": "The clean cell has 208 atoms and is 10.9 × 10.9 Å in the plane. It repeats 18 Å of Si₀.₇₅Ge₀.₂₅ and 12 Å of amorphous SiO₂, with no vacuum. In the plane the Si₀.₇₅Ge₀.₂₅ has r²SCAN's lattice constant of Si (a = 5.444 Å). The alloy is ordered, but its atoms that bond to the film's anions are all Si, and so are those that bear H. Its band edges are those of a 16-atom cell of another order, which in r²SCAN lay within 0.06 eV (about 10% of the gap) of the mean of six random 64-atom ones. The film is one small, fully bonded network of about 2.2 g/cm³, which stands in for the glass. The channel's atoms with one, two and three bonds to O number 2, 5 and 2 at interface 1, and 2, 5 and 0 at interface 2. The cell has the bonds of a model of SiO₂ on Si(001). That is one of 48 networks that were annealed by switching bonds under a model of springs, with six H atoms on chosen sorts of site. The learned potential PET-MAD relaxed the lowest, and r²SCAN chose among eight for a low energy, a clean gap, a small field in the channel and a usual density. The cell was aged until 47 anneals and pushes with PET-MAD proposed nothing that r²SCAN put 0.01 eV lower. r²SCAN then relaxed its atoms and its period. A real interface has many local structures, and this is only one. The disorder of so small a cell leaves a built-in field of about 0.5 V/nm in the film, in HSE06, which shifts its levels with depth. The alloy's order has two planes of pure Si and two of half Ge in turn, which a trend with depth will follow. The three planes beside interface 2 have no Ge.", "method": "Plane-wave PAW DFT in our DFT code, with waves that fade out about a cutoff of 510 eV and end at 561, the one k-point (¼, ¼, ¼) and 0.01 eV of Gaussian smearing. The meta-GGA r²SCAN and the screened hybrid HSE06 each relaxed all the atoms, at a fixed lattice. The learned potential PET-MAD, which knows no charge, relaxed 11 starts of the bare defect and 70 with the passivant, and proposed their forms. Rough neutral single points, and then the relaxed states' orbitals, suggested which charges could be stable with the Fermi level between about -1.6 and 2.5 eV on HSE06's scale below. No charge past ±4 was tried, nor past ±2 in a cell that differs from the clean one only by an O atom or an added H. r²SCAN relaxed the likeliest forms, and any that were built by rule, with the charge +1, 0 or −1 when bare and 0 with the passivant. In each charge that the passivated one held, it also relaxed any new form among the lowest two that another learned potential found from those forms and 32 or more distortions. For the passivated defect that search had two rounds, whose starts and forms are counted together, repeats included. The second had more and other distortions, and handed up to twice as many forms to r²SCAN. HSE06 relaxed the lowest of them, and further starts. Each charge's lowest state was then solved again with a free spin and a search for lower electronic states. A charge counts only if it stays at the defect, and its periodic images are removed by this study's own solution of Komsa and Pasquarello's model for layered dielectrics. The single points are only of the charges that HSE06 holds. So small a cell can't show a shallow level. A layer's band edges are calculated apart, in the same functional on a k-mesh, and lined up by the potential at its inner atoms. They are the bulk material's, and lack a thin layer's confinement, though a monolayer's are those of the lone sheet. A crystal's have r²SCAN's shift from spin–orbit coupling, which nothing else has, and a glass's lie in the tails of its bands. No energy has vibrations or temperature.", "known_errors": "Against 10 measured activation energies of H₂'s reaction with dangling bonds and of the H's loss, with zero-point terms, HSE06 was 0.35 eV off on average (16% of their size). That missed our marks, but beat predicting no change between like cases. The others' mean misses were: HISS 0.36 eV (17%), r²SCAN 0.39 eV (18%). At the Si and Ge of a channel, its barriers counted from H₂ in the gas were on average 0.33 eV too low (21%), and its energies to free an H atom 0.48 eV too high (18%). Some of the measured barriers count from H₂ dissolved in the oxide, which could move that first error by 0.1 eV (6%) either way. Those are all in Si, SiGe, SiC or SiO₂, and no other material's, passivant's or step's energy was checked. r²SCAN's anharmonic X–H stretches were on average 2.6% from 12 measured ones, some of them on free surfaces. That failed our check, as it did no better between like cases than predicting no change. Against 10 measured levels of dangling bonds at Si and SiC under SiO₂, HSE06 was 0.58 eV off on average (28% of the gap). That failed our check, as it did no better between like cases than predicting no change. On Si its +1/0 levels were on average 0.31 eV too low (28%), and its 0/−1 levels 0.13 eV too high (12%). On SiC those of a C adatom over a second-layer C, which may not be the measured centre, were 2.01 eV too high (62%). Against 46 measured levels of main-group defects in bulk crystals, placed in the middle of such stacks' channels, HSE06 gave a value for 43, and was 0.13 eV off on average (7% of the gap). That missed our marks, but beat predicting no change between like cases. Against 24 measured levels of transition metals placed likewise, HSE06 was 0.18 eV off on average (13% of the gap). That passed our check. Against 9 measured levels in insulators, which are less surely assigned, HSE06 gave a value for 7, and was 0.54 eV off on average (8% of the insulator's calculated gap), mostly too low. That missed our marks, but beat predicting no change between like cases. Against 36 measured valence offsets at insulators, HSE06 was 0.73 eV off on average (36% of their size), mostly too low. That missed our marks, but beat predicting no change between like cases. HSE06's isotropic hyperfine couplings were a median of 22% from 9 measured ones. That missed our marks, but beat predicting no change between like cases. A 4×4 k-mesh moved r²SCAN's formation energies of seven defects by up to 0.03 eV (about 1%) in a stack on Si that is 12 Å wide, and a Si vacancy's by 0.18 eV (about 5%) in one of 11 Å. The search for forms had one round unless the method says two, and it can miss a lower one, above all in a glass. After one round, a harder search put some charge over 0.1 eV lower in r²SCAN in 18 of 70 random defects, by 0.55 eV on average (19% of those formation energies) and up to 1.3. After two, a third round did so in 8 of 50 others, by 0.47 eV on average (23% of those formation energies) and up to 1.0. A state with fewer than two unpaired electrons had our DFT code's light search for lower electronic states, and its standard one lowered none of 180 such states. In 139 defects, VASP's r²SCAN levels on the same structures differed by 0.02 eV on average (0.8% of the first layer's HSE06 gap). In 73 cases drawn at random, a wider search from another seed found a passivated form over 0.1 eV lower in r²SCAN for 21, by up to 3.44 eV (74% of its binding energy). In 69 cases, VASP's r²SCAN binding energy on the same structures differed by 0.03 eV on average (0.5%).", "notes": ["The stack was built round an H atom at this site, so a larger passivant may have less room than one that was there as the insulator grew.", "In each charge the search preferred forms in which the passivant stays as a cap on that atom. One with other bonds can be lower.", "Bare: At a level outside the gap of Si₀.₇₅Ge₀.₂₅, one of the two charges would in time give its carrier to those bands. It stays at the defect here, since this thin cell's gap is wider or its own atoms hold it.", "With the passivant: No other charge was run, as no form had an orbital at the defect that could take one in that range. This cell can't show a shallow level.", "With the passivant: The defect may have further levels in its own layer's wider gap, since a charge whose orbital lies in the bands of Si₀.₇₅Ge₀.₂₅ can't be kept on it here.", "With the passivant: In charge 0 it lies 0.5 Å into the amorphous SiO₂ from interface 2, strained Si₀.₇₅Ge₀.₂₅(001) under SiO₂."], "conventions": "Edges, levels and orbitals count from each functional's own valence edge of Si₀.₇₅Ge₀.₂₅, where that layer comes nearest to the bare defect. A built-in field makes that edge vary with depth, which moves any energy that changes the charge. A binding energy is what it takes to remove the passivant, and a reaction energy is negative where passivation gives energy off. A solid element has its r²SCAN structure, a dense k-mesh, and no spin unless it's Cr, Mn, Fe, Co or Ni. An energy at an edge or at mid-gap has the Fermi level there in Si₀.₇₅Ge₀.₂₅, and each defect in its lowest held charge. Atoms keep their numbers in the clean stack, added ones follow those, and z runs across the layers. Each near atom is at its periodic image nearest the defect, so a bond may cross the cell's edge. An IAO charge is an atom's charge in our DFT code's intrinsic atomic orbitals.", "band_edges_eV": {"HSE06": {"Si₀.₇₅Ge₀.₂₅": {"valence": 0.0, "conduction": 0.91}, "amorphous SiO₂": {"valence": -4.39, "conduction": 3.08}}, "HISS": {"Si₀.₇₅Ge₀.₂₅": {"valence": 0.0, "conduction": 1.17}, "amorphous SiO₂": {"valence": -4.91, "conduction": 3.64}}, "TASK": {"Si₀.₇₅Ge₀.₂₅": {"valence": 0.0, "conduction": 0.84}, "amorphous SiO₂": {"valence": -4.13, "conduction": 4.37}}, "r²SCAN": {"Si₀.₇₅Ge₀.₂₅": {"valence": 0.0, "conduction": 0.57}, "amorphous SiO₂": {"valence": -3.77, "conduction": 2.59}}, "G₀W₀ from HSE06, in the bulk crystal, on HSE06's scale, with no like correction to the defect's levels": {"known_error": "G₀W₀'s edges aren't shown to be better than the hybrids'. It has no vertex terms or vibrations, its gap of Si is 1.41 eV, or 26% over the 1.12 measured at room temperature, and a start from r²SCAN made seven crystals' gaps 6 to 15% narrower.", "Si₀.₇₅Ge₀.₂₅": {"valence": -0.55, "conduction": 0.63}}}, "binding_energy_eV": {"against a free CH₃ radical": {"with both in charge 0": {"HSE06": 1.75, "HISS": 1.77, "r²SCAN": 1.83}, "at the valence edge": {"HSE06": 1.44, "HISS": 1.35, "r²SCAN": 1.77}, "at mid-gap": {"HSE06": 1.75, "HISS": 1.77, "r²SCAN": 1.83}, "at the conduction edge": {"HSE06": 1.75, "HISS": 1.77, "r²SCAN": 1.83}}}, "reaction_energy_at_mid-gap_eV": {"exchanging atoms with graphite and H₂ molecules": {"HSE06": -0.64, "HISS": -0.78, "r²SCAN": -0.73}, "from CH₄, giving off 1/2 H₂": {"HSE06": 0.73, "HISS": 0.67, "r²SCAN": 0.51}}, "effect on the gap of Si₀.₇₅Ge₀.₂₅": {"bare, it has a deep level in the gap; with the passivant, it is neutral across the gap": ["HSE06", "HISS", "r²SCAN"]}, "lowest_held_charges_as_the_Fermi_level_rises_through_that_gap": {"bare": {"HSE06": ["+1", "0"], "HISS": ["+1", "0"], "TASK": ["+1", "0"], "r²SCAN": ["+1", "0"]}, "passivated": {"HSE06": ["0"], "HISS": ["0"], "r²SCAN": ["0"]}}, "charge_transition_levels_eV": {"bare": {"+1/0": {"HSE06": 0.31, "HISS": 0.42, "TASK": 0.11, "r²SCAN": 0.06}, "0/−1": {"HSE06": 1.05, "HISS": 1.46, "TASK": 1.04, "r²SCAN": 0.9}}, "passivated": "No deep level was found."}, "agreement_of_the_functionals": {"spread_of_the_binding_energy_at_mid-gap": "0.08 eV, or 5% of HSE06's binding energy", "all_give_the_reaction_with_the_elements_one_sign": true, "all_give_one_effect_on_the_gap": true}, "bare_at_mid-gap_in_HSE06": [{"charge": "0", "net_spin_moment_mu_B": 1, "atoms": [{"atom": "Si1", "bonds_angstrom": {"O154": 1.634, "Si10": 2.321, "Si9": 2.327}, "bond_angles_degrees": [109.9, 110.3, 117.2], "iao_charge": 0.55, "iao_charge_in_the_clean_stack": 0.69}], "largest_move_of_a_host_atom_angstrom": {"within 5 Å": 0.39, "beyond": 0.07}, "hirshfeld_spins": {"Si1": 0.53}, "hyperfine_couplings_MHz": [{"atom": "Si1", "isotope": "Si-29", "isotropic": -474.5, "principal_values": [-604.9, -411.6, -407.0]}, {"atom": "Si22", "isotope": "Si-29", "isotropic": -43.3, "principal_values": [-53.4, -39.0, -37.5]}, {"atom": "O187", "isotope": "O-17", "isotropic": -42.9, "principal_values": [-51.1, -38.8, -38.7]}, {"atom": "Si9", "isotope": "Si-29", "isotropic": -32.5, "principal_values": [-42.6, -29.0, -25.9]}], "localised_orbitals": [{"eV": -0.06, "spin": "up", "filling": 1.0, "share_on_the_near_atoms": 0.81, "largest_shares": {"Si1": 0.41, "Si9": 0.08, "Si10": 0.07, "O154": 0.06}}], "included_correction_for_periodic_images_eV": 0.0}], "passivated_in_HSE06": [{"charge": "0", "net_spin_moment_mu_B": 0, "atoms": [{"atom": "C209", "bonds_angstrom": {"H211": 1.075, "H210": 1.081, "H212": 1.085, "Si1": 1.815}, "bond_angles_degrees": [102.0, 108.3, 108.3, 108.7, 111.7, 117.1], "iao_charge": -0.79}, {"atom": "H210", "bonds_angstrom": {"C209": 1.081}, "iao_charge": 0.18}, {"atom": "H211", "bonds_angstrom": {"C209": 1.075}, "iao_charge": 0.18}, {"atom": "H212", "bonds_angstrom": {"C209": 1.085}, "iao_charge": 0.17}, {"atom": "Si1", "bonds_angstrom": {"O154": 1.656, "C209": 1.815, "Si9": 2.33, "Si10": 2.339}, "bond_angles_degrees": [97.2, 100.4, 106.2, 109.8, 118.5, 125.3], "iao_charge": 0.86, "iao_charge_in_the_clean_stack": 0.69}], "new_bonds_angstrom": {"Si1–C209": 1.81, "C209–H210": 1.08, "C209–H211": 1.07, "C209–H212": 1.09}, "largest_move_of_a_host_atom_angstrom": {"within 5 Å": 0.48, "beyond": 0.22}, "included_correction_for_periodic_images_eV": 0.0, "near_atoms_angstrom": {"C209": [0.06, 0.1, -0.1], "H212": [-0.95, 0.27, -0.46], "H210": [0.59, -0.46, -0.86], "H211": [0.52, 1.06, 0.09], "Si1": [-0.22, -0.98, 1.33], "O154": [-1.09, -2.14, 0.54], "O187": [2.65, 0.86, -0.02], "O178": [1.52, 0.53, -2.47], "O156": [-1.94, 2.33, 0.16], "O207": [-0.18, 2.46, -1.83], "Si9": [-1.35, 0.49, 2.74], "O189": [-2.41, -1.18, -1.62], "Si129": [-1.8, -2.51, -0.88], "Si142": [0.21, 1.34, -2.92], "Si133": [2.88, 0.59, -1.6], "O162": [-1.04, 0.37, -3.25], "Si6": [-2.82, 1.7, 1.39], "Si10": [1.45, -2.1, 2.52], "Si139": [-1.25, 3.28, -0.94], "Si136": [-2.56, -0.07, -2.82], "Si2": [3.11, 2.0, 1.09], "O199": [-0.78, -3.29, -1.86], "O184": [-3.91, 0.61, 0.79], "O202": [3.56, -0.87, -1.81], "O165": [-3.33, 1.33, -2.47]}}], "hydrogen's_vibrations_in_r²SCAN": {"charge": "0", "stretches_with_only_that_bond's_atoms_moving_per_cm": [{"bond": "C209–H212", "length_angstrom": 1.086, "with_H": {"harmonic": 3137, "anharmonic_fundamental": 3024}, "with_D": {"harmonic": 2303, "anharmonic_fundamental": 2242}}]}, "run_times": ["r²SCAN relaxation in our DFT code, 11 runs (207 to 208 atoms): 37 to 151 s each on 16 vCPUs (AMD EPYC).", "search of the defect's forms with the learned potential PET-MAD, 3 runs (207 to 211 atoms): 125 to 412 s each on 16 vCPUs (AMD EPYC).", "r²SCAN single point with a search for lower states in our DFT code, 4 runs (207 to 208 atoms): 79 to 110 s each on 16 vCPUs (AMD EPYC).", "r²SCAN rough single points on the proposed forms in our DFT code, 4 runs (207 to 211 atoms): 13 to 105 s each on 16 vCPUs (AMD EPYC, AMD EPYC 9755).", "HSE06 relaxation in our DFT code, 4 runs (207 to 208 atoms): 206 to 392 s each on 16 vCPUs (AMD EPYC).", "HSE06 single point with a search for lower states in our DFT code, 2 runs (208 to 211 atoms): 32 to 34 s each on one H100.", "HSE06 relaxation in our DFT code (207 atoms): 24 s on one H200.", "HSE06 single point with a search for lower states in our DFT code, 3 runs (207 atoms): 31 to 36 s each on one H200.", "HISS single point with a search for lower states in our DFT code, 4 runs (207 to 208 atoms): 46 to 58 s each on one H200.", "TASK single point with a search for lower states in our DFT code, 4 runs (207 to 208 atoms): 87 to 117 s each on 16 vCPUs (AMD EPYC).", "r²SCAN relaxation in our DFT code, 7 runs (211 atoms): 12 to 25 s each on one H100.", "relaxations with a learned potential, and not DFT, 2 runs (211 atoms): 4 to 14 s each on one shared H100.", "r²SCAN single point with a search for lower states in our DFT code (211 atoms): 16 s on one H100.", "HSE06 relaxation in our DFT code (211 atoms): 20 s on one H100.", "HISS single point with a search for lower states in our DFT code (211 atoms): 70 s on one H100.", "r²SCAN displacements of hydrogen in our DFT code (211 atoms): 355 s on 16 vCPUs (AMD EPYC 9755)."]}